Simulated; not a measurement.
{"material": "amorphous Ta₀.₉Al₀.₁O₂.₄ on GaAs", "family": "amorphous insulators on silicon, germanium and other cubic channels", "design": {"channel": "GaAs", "host": "Ta", "guest": "Al", "share": 0.1, "nitrogen": 0}, "what": "one cell of amorphous Ta₀.₉Al₀.₁O₂.₄", "formula": "Al3Ta27O72", "method": "Quenched from the melt with the learned potential PET-MAD, which also gave the vibrations, and relaxed with its cell in r²SCAN (our DFT code). The gap with vibrations is from one snapshot, so its difference from the gap at rest is noisy. A gap is at Γ. It passes over one filled level for every 20 anions, and up to as many empty ones that are spread over fewer than ten atoms. The optical permittivity is from r²SCAN in VASP.", "check_against_measurements": {"summary": "This method failed its check, against internal photoemission from one group on 12 channels and photoemission from seven groups on silicon. Between channels, a change in the insulator's conduction edge over the channel's valence edge was 0.68 eV off (root mean square), where 0.5 was allowed and predicting no change gives 0.70. A change of insulator was 0.69 eV off for electrons, against 0.64, and 0.87 for holes, against 0.92. Without silica, both were about twice as far off as predicting no change. Against internal photoemission, the conduction edges of insulators other than silica lay 0.5 eV too low on silicon, on average, and 0.5 eV too high on germanium. Barriers for holes were 0.7 eV too high on average, and Al₂O₃'s and HfO₂'s on silicon 0.9 to 2.3 eV too high. Nine of the alloy channels weren't compared, SiGe among them. The channel's gap, which the barrier for electrons subtracts, is unchecked, as are the density, the permittivity and the bonds.", "properties": {}}, "caveats": ["By our own rule, a cell is partly crystallised if its cations' strongest Bragg peak is over half a perfect crystal's. Glassy ones have 0.15 to 0.4 of it, and some lie between.", "The hybrid's gaps of these glasses can miss those of real films by about 2 eV either way. Silica's is 9.9 eV against a measured 8.9 (Afanas'ev and Stesmans, 2000)."], "quench_ps": 14.4, "partly_crystallised": false, "density_g_cm3": 6.417, "optical_permittivity_zz": 3.776, "gap_ev": {"r2scan": 3.922, "hse06": 4.975, "dielectric_dependent_pbe0": 5.878, "dielectric_dependent_pbe0_with_vibrations": 5.748}, "cations": {"Al": {"anions_around": 4.0, "median_bond_angstrom": 1.746}, "Ta": {"anions_around": 5.407, "median_bond_angstrom": 1.944}}, "largest_force_left_ev_angstrom": 0.048, "structure_from_learned_potential": {"lattice_angstrom": [[11.626, 0.0, 0.0], [0.0, 11.626, 0.0], [0.0, 0.0, 11.626]], "sites_fractional": [["O", 0.1323, 0.7535, 0.8557], ["O", 0.7935, 0.7416, 0.5243], ["O", 0.3454, 0.2099, 0.2584], ["O", 0.7051, 0.9487, 0.8958], ["Ta", 0.7529, 0.0285, 0.762], ["O", 0.1598, 0.3365, 0.3274], ["O", 0.5409, 0.7635, 0.0047], ["O", 0.2153, 0.5106, 0.4687], ["O", 0.7191, 0.6561, 0.2963], ["Ta", 0.0389, 0.7182, 0.7206], ["Al", 0.8246, 0.6565, 0.4007], ["Ta", 0.3804, 0.3723, 0.6878], ["O", 0.7349, 0.8763, 0.6746], ["O", 0.6867, 0.1743, 0.7513], ["Ta", 0.1047, 0.7761, 0.0118], ["O", 0.9054, 0.5537, 0.199], ["O", 0.714, 0.5212, 0.6882], ["Ta", 0.4021, 0.7463, 0.11], ["O", 0.9474, 0.121, 0.1087], ["O", 0.076, 0.5596, 0.7173], ["O", 0.5672, 0.2815, 0.9718], ["O", 0.4107, 0.5086, 0.6222], ["O", 0.1639, 0.2341, 0.0993], ["O", 0.2221, 0.0141, 0.7131], ["Ta", 0.3809, 0.0616, 0.1637], ["O", 0.0365, 0.3337, 0.5264], ["Ta", 0.9895, 0.4835, 0.0641], ["Ta", 0.7639, 0.6144, 0.1476], ["O", 0.0649, 0.2296, 0.7703], ["O", 0.5465, 0.197, 0.4008], ["O", 0.1755, 0.7021, 0.3292], ["O", 0.4147, 0.6913, 0.2564], ["O", 0.5553, 0.0817, 0.1702], ["O", 0.7584, 0.1264, 0.2831], ["Ta", 0.3824, 0.1588, 0.4185], ["Ta", 0.0461, 0.3872, 0.7512], ["O", 0.2073, 0.3699, 0.6662], ["Al", 0.6799, 0.8136, 0.9517], ["Ta", 0.3769, 0.0556, 0.7129], ["Ta", 0.6913, 0.3969, 0.0044], ["O", 0.5838, 0.6978, 0.6026], ["O", 0.8648, 0.3255, 0.3495], ["Ta", 0.4142, 0.2791, 0.9462], ["O", 0.4168, 0.0723, 0.5574], ["O", 0.8657, 0.5314, 0.4727], ["Ta", 0.7865, 0.9172, 0.5166], ["Ta", 0.0653, 0.7938, 0.411], ["Ta", 0.506, 0.6323, 0.894], ["Ta", 0.1004, 0.0855, 0.0682], ["O", 0.7519, 0.2921, 0.1165], ["O", 0.3841, 0.2033, 0.7858], ["O", 0.3645, 0.4076, 0.8455], ["O", 0.5453, 0.3427, 0.6957], ["O", 0.7621, 0.3501, 0.8652], ["O", 0.2201, 0.0226, 0.163], ["O", 0.4161, 0.9068, 0.1233], ["O", 0.4684, 0.9547, 0.7777], ["O", 0.0115, 0.6543, 0.0373], ["O", 0.2405, 0.7619, 0.0949], ["O", 0.7401, 0.3127, 0.5535], ["O", 0.2093, 0.1568, 0.4523], ["O", 0.8252, 0.5032, 0.0094], ["Ta", 0.2406, 0.3625, 0.1845], ["Ta", 0.1925, 0.3547, 0.4851], ["O", 0.3564, 0.3038, 0.5167], ["Ta", 0.305, 0.6135, 0.3657], ["O", 0.3752, 0.1345, 0.0163], ["O", 0.9673, 0.3446, 0.1406], ["O", 0.9389, 0.7352, 0.3399], ["O", 0.4249, 0.0216, 0.3341], ["O", 0.1464, 0.9347, 0.3857], ["O", 0.149, 0.4772, 0.1183], ["O", 0.4215, 0.6754, 0.7676], ["O", 0.5839, 0.4951, 0.8981], ["O", 0.0268, 0.8939, 0.7227], ["O", 0.1223, 0.0654, 0.9124], ["O", 0.3633, 0.3617, 0.0725], ["O", 0.8976, 0.3831, 0.6835], ["O", 0.9434, 0.9275, 0.4591], ["O", 0.6574, 0.7131, 0.834], ["Ta", 0.0613, 0.0521, 0.7519], ["Ta", 0.7043, 0.3435, 0.7126], ["O", 0.0425, 0.912, 0.0594], ["O", 0.0286, 0.0966, 0.5931], ["O", 0.077, 0.7368, 0.5582], ["O", 0.8999, 0.0607, 0.8069], ["Ta", 0.8737, 0.2287, 0.2114], ["O", 0.0263, 0.4277, 0.9073], ["Ta", 0.7217, 0.6808, 0.6797], ["Ta", 0.6135, 0.0759, 0.3177], ["O", 0.6706, 0.9427, 0.4047], ["Al", 0.4428, 0.6551, 0.618], ["O", 0.3903, 0.6153, 0.0075], ["O", 0.6384, 0.5151, 0.1161], ["O", 0.9891, 0.1426, 0.3288], ["O", 0.8848, 0.6986, 0.7434], ["Ta", 0.0676, 0.0687, 0.4405], ["O", 0.3702, 0.6875, 0.4908], ["O", 0.3293, 0.4769, 0.2773], ["O", 0.7645, 0.7487, 0.0579], ["Ta", 0.8782, 0.3776, 0.4992], ["O", 0.7902, 0.0571, 0.5885]]}, "structure_after_r2scan": {"lattice_angstrom": [[11.982, 0.072, -0.185], [0.072, 11.462, 0.069], [-0.185, 0.069, 11.532]], "sites_fractional": [["O", 0.1182, 0.767, 0.8587], ["O", 0.7919, 0.7433, 0.517], ["O", 0.3372, 0.2047, 0.2652], ["O", 0.7066, 0.9534, 0.8864], ["Ta", 0.7586, 0.0328, 0.7546], ["O", 0.1551, 0.3359, 0.3327], ["O", 0.5485, 0.7643, 0.0001], ["O", 0.2209, 0.5112, 0.4683], ["O", 0.7241, 0.6568, 0.285], ["Ta", 0.0307, 0.7279, 0.7194], ["Al", 0.8258, 0.6588, 0.3939], ["Ta", 0.3819, 0.3739, 0.6882], ["O", 0.7359, 0.8805, 0.6654], ["O", 0.6821, 0.1717, 0.7386], ["Ta", 0.1095, 0.7738, 0.0186], ["O", 0.908, 0.5551, 0.1956], ["O", 0.7152, 0.5237, 0.6803], ["Ta", 0.4114, 0.7416, 0.104], ["O", 0.939, 0.1136, 0.1107], ["O", 0.0785, 0.5648, 0.7229], ["O", 0.5619, 0.2909, 0.9854], ["O", 0.4124, 0.5106, 0.6184], ["O", 0.1544, 0.2245, 0.1098], ["O", 0.2122, 0.02, 0.7269], ["Ta", 0.3775, 0.0558, 0.1672], ["O", 0.0431, 0.3511, 0.5389], ["Ta", 0.9892, 0.4795, 0.0666], ["Ta", 0.7694, 0.6163, 0.1369], ["O", 0.0777, 0.2318, 0.7688], ["O", 0.5348, 0.1942, 0.4173], ["O", 0.1722, 0.7007, 0.3223], ["O", 0.4124, 0.6818, 0.2511], ["O", 0.5469, 0.0945, 0.1798], ["O", 0.7501, 0.1417, 0.2924], ["Ta", 0.3784, 0.1471, 0.4282], ["Ta", 0.0495, 0.3968, 0.7513], ["O", 0.2151, 0.3756, 0.672], ["Al", 0.6789, 0.8178, 0.9446], ["Ta", 0.3643, 0.0509, 0.7265], ["Ta", 0.6937, 0.396, 0.9991], ["O", 0.5841, 0.7005, 0.593], ["O", 0.8779, 0.3173, 0.3581], ["Ta", 0.4138, 0.2803, 0.9519], ["O", 0.4033, 0.0563, 0.5688], ["O", 0.8638, 0.5314, 0.4689], ["Ta", 0.7938, 0.921, 0.5092], ["Ta", 0.064, 0.7898, 0.4081], ["Ta", 0.5152, 0.6333, 0.8857], ["Ta", 0.0909, 0.0762, 0.0798], ["O", 0.7557, 0.2931, 0.1154], ["O", 0.3865, 0.2042, 0.7893], ["O", 0.3777, 0.4133, 0.8468], ["O", 0.544, 0.3421, 0.6887], ["O", 0.7572, 0.3403, 0.8614], ["O", 0.2248, 0.0148, 0.1644], ["O", 0.4249, 0.9041, 0.125], ["O", 0.4427, 0.9446, 0.8026], ["O", 0.0218, 0.649, 0.039], ["O", 0.2549, 0.7566, 0.0788], ["O", 0.7463, 0.3161, 0.5552], ["O", 0.2085, 0.1537, 0.459], ["O", 0.827, 0.5002, 0.0054], ["Ta", 0.237, 0.3522, 0.1916], ["Ta", 0.1934, 0.3547, 0.4907], ["O", 0.3522, 0.2983, 0.523], ["Ta", 0.3019, 0.6129, 0.3604], ["O", 0.3752, 0.1308, 0.0188], ["O", 0.9634, 0.3395, 0.1452], ["O", 0.9375, 0.7354, 0.3363], ["O", 0.4249, 0.0156, 0.3399], ["O", 0.1487, 0.93, 0.3972], ["O", 0.1433, 0.4673, 0.1215], ["O", 0.4305, 0.6823, 0.7587], ["O", 0.5943, 0.495, 0.8797], ["O", 0.0209, 0.8993, 0.7084], ["O", 0.1049, 0.0573, 0.9232], ["O", 0.3491, 0.3561, 0.0728], ["O", 0.9039, 0.3875, 0.6884], ["O", 0.947, 0.9274, 0.4552], ["O", 0.6599, 0.7174, 0.8255], ["Ta", 0.0557, 0.0633, 0.7544], ["Ta", 0.6966, 0.349, 0.7072], ["O", 0.047, 0.9019, 0.0866], ["O", 0.0235, 0.1062, 0.5907], ["O", 0.0726, 0.7298, 0.5557], ["O", 0.901, 0.0709, 0.8052], ["Ta", 0.8735, 0.2242, 0.2146], ["O", 0.0252, 0.4249, 0.9087], ["Ta", 0.7205, 0.6868, 0.6715], ["Ta", 0.611, 0.0864, 0.325], ["O", 0.6746, 0.9458, 0.4003], ["Al", 0.447, 0.6577, 0.6094], ["O", 0.4072, 0.6108, 0.9998], ["O", 0.6429, 0.5224, 0.1012], ["O", 0.9962, 0.135, 0.322], ["O", 0.8824, 0.7013, 0.7374], ["Ta", 0.0702, 0.0665, 0.4441], ["O", 0.3682, 0.6915, 0.4837], ["O", 0.3238, 0.4705, 0.2788], ["O", 0.771, 0.7535, 0.0478], ["Ta", 0.8835, 0.3784, 0.5056], ["O", 0.7991, 0.0613, 0.5823]]}, "run_times": ["r²SCAN and HSE06 on the channel's crystal in our DFT code (8 atoms): 46 s on 16 vCPUs (Intel Xeon).", "melt, quench and vibrations of the glass with PET-MAD, 6 runs (102 atoms): 797 to 1,451 s each on 4 vCPUs (AMD EPYC, Intel Xeon).", "r²SCAN relaxation of the glass in our DFT code, 6 runs (102 atoms): 92 to 294 s each on 16 vCPUs (AMD EPYC).", "levels of the glass in our DFT code, once with HSE06 and twice with dielectric-dependent PBE0, 6 runs (102 atoms): 207 to 438 s each on 16 vCPUs (AMD EPYC, Intel Xeon).", "melt and quench of the insulator on the channel with PET-MAD, 10 runs (229 atoms): 661 to 1,435 s each on 16 vCPUs (AMD EPYC, Intel Xeon).", "r²SCAN relaxation of the stack in our DFT code, 10 runs (229 atoms): 190 to 694 s each on 16 vCPUs (AMD EPYC, Intel Xeon)."]}